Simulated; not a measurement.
{"formula": "Mg3Fe4Mo6O24", "space_group": "P-1", "property": "relaxed structure and formation energy", "method": {"name": "r²SCAN+U (U = 2.5 eV on Fe and 2.7 eV on Mo)", "program": "dft", "known_error": "On oxides and halides with a U in our tests, it missed measured formation enthalpies by 0.03 eV per atom and volumes by 1% on average. Its competing phases and elements may have used any of our builds. Put on one zero, their energies agreed within 0.13 meV per atom in nine of ten, but about one magnetic run in fifty ended in another state."}, "notes": ["DFT took every step of the relaxation. No distortion of lower symmetry was looked for, except any that an order of spins or orbitals brings, so the crystal may be unstable against one.", "The hull is built from a list of measured and predicted phases of these elements, in the same method. Most of those were relaxed by a learned potential and then loosely by DFT, which in a few left the potential's cell as it was.", "The energies of the metals with a U, and of O₂, F₂ and Cl₂, each have a shift that is fitted to measured formation enthalpies.", "A label such as Mg1 counts that element's sites, in the structure's order.", "The formation energy is relative to hcp Mg, Fe's fitted energy, Mo's fitted energy and O₂'s fitted energy.", "Its gap is called direct or indirect in the zone of the magnetic cell, which is twice as large as the crystal's primitive cell and folds its bands.", "The gap in r²SCAN+U may be too narrow, but a U on Mo or W can also open a gap in a crystal that is really a metal.", "r²SCAN+U can choose the wrong magnetic order, or give one to a crystal that really has none."], "caution": "Some of these results are doubtful; see the notes after them.", "structure": {"cell": {"a": 7.327, "b": 7.96, "c": 9.145, "alpha": 103.52, "beta": 104.39, "gamma": 101.13}, "sites": [["Mg", "1a", 0, 0, 0], ["Mg", "2i", 0.2529, 0.7983, 0.2247], ["Fe", "2i", 0.0675, 0.7026, 0.499], ["Fe", "2i", 0.3991, 0.4495, 0.1212], ["Mo", "2i", 0.091, 0.5675, 0.8629], ["Mo", "2i", 0.2351, 0.1795, 0.7728], ["Mo", "2i", 0.4043, 0.2576, 0.438], ["O", "2i", 0.0023, 0.2595, 0.7211], ["O", "2i", 0.0397, 0.5785, 0.6582], ["O", "2i", 0.1288, 0.7983, 0.9847], ["O", "2i", 0.1544, 0.5254, 0.1117], ["O", "2i", 0.1537, 0.9578, 0.6595], ["O", "2i", 0.2286, 0.1706, 0.9662], ["O", "2i", 0.2389, 0.2713, 0.5526], ["O", "2i", 0.2791, 0.0628, 0.2776], ["O", "2i", 0.326, 0.4958, 0.8849], ["O", "2i", 0.3669, 0.7728, 0.4645], ["O", "2i", 0.4344, 0.4274, 0.3442], ["O", "2i", 0.4919, 0.2391, 0.7987]], "relaxed_in": "r²SCAN+U (U = 2.5 eV on Fe and 2.7 eV on Mo)", "before_relaxation": {"source": "a calculated one from the Materials Project", "space_group": "P-1", "cell": {"a": 7.031, "b": 8.467, "c": 10.346, "alpha": 104.39, "beta": 104.88, "gamma": 101.52}, "sites": [["Mg", "1a", 0, 0, 0], ["Mg", "2i", 0.2716, 0.7729, 0.2869], ["Fe", "2i", 0.0456, 0.6981, 0.5103], ["Fe", "2i", 0.3793, 0.4567, 0.1053], ["Mo", "2i", 0.1031, 0.5999, 0.8345], ["Mo", "2i", 0.2198, 0.1534, 0.7681], ["Mo", "2i", 0.4052, 0.2214, 0.3772], ["O", "2i", 0.0124, 0.2244, 0.6747], ["O", "2i", 0.0712, 0.547, 0.6423], ["O", "2i", 0.1104, 0.8115, 0.9322], ["O", "2i", 0.1439, 0.535, 0.158], ["O", "2i", 0.1717, 0.9373, 0.6753], ["O", "2i", 0.205, 0.1734, 0.9438], ["O", "2i", 0.2367, 0.2836, 0.4662], ["O", "2i", 0.2845, 0.0035, 0.2631], ["O", "2i", 0.3344, 0.5317, 0.9183], ["O", "2i", 0.3542, 0.7594, 0.4876], ["O", "2i", 0.4404, 0.3494, 0.2684], ["O", "2i", 0.4704, 0.259, 0.7667]]}}, "values": {"formation_energy_eV_per_atom": -2.052, "energy_above_hull_meV_per_atom": 75, "band_gap_eV": 1.53, "gap_is_direct": true, "least_direct_gap_eV": 1.53, "density_g_per_cm3": 4.31, "volume_Å3_per_atom": 13.08, "magnetic_order": "antiferromagnetic", "kind_of_order_is_decided_in_this_method": true, "net_moment_μB_per_formula_unit": 0.0, "dimensions_of_bonding": 3, "is_polar": false, "nearest_neighbours_Å": {"Mo–O": 1.73, "Fe–O": 1.97, "Mg–O": 2.0}, "neighbours": {"Mg1": "6 O (2 at 2.01, 2 at 2.08 and 2 at 2.70 Å)", "Mg2": "6 O at 2.00 to 2.22 Å [MgO₆ octahedron, uneven bonds, angles 80 to 107°]", "Fe1 and Fe2": "6 O at 1.97 to 2.33 Å", "Mo1": "6 O (4 at 1.84 to 1.90 and 2 at 2.32 to 2.36 Å)", "Mo2": "6 O (4 at 1.73 to 1.92 and 2 at 2.30 to 2.37 Å) [MoO₆ octahedron, uneven bonds, angles 73 to 105°]", "Mo3": "4 O (2 at 1.77, 1 at 1.78 and 1 at 1.79 Å) [MoO₄ tetrahedron, angles 103 to 115°]", "O1 and O4": "2 Mo (1 at 1.90 to 1.92 and 1 at 2.32 to 2.36 Å), 1 Mg at 2.05 to 2.07 Å and 1 Fe at 1.99 to 2.06 Å", "O2": "1 Mo at 1.84 Å and 2 Fe at 1.97 and 2.22 Å", "O3": "1 Mo at 1.84 Å and 2 Mg at 2.01 and 2.16 Å", "O5 and O11": "1 Mo at 1.73 to 1.77 Å and 1 Fe at 2.04 to 2.08 Å (Mo–O–Fe 139 to 172°)", "O6, O10 and O12": "1 Mo at 1.78 to 1.80 Å, 1 Mg at 2.00 to 2.22 Å and 1 Fe at 2.25 to 2.33 Å", "O7": "2 Mo at 1.79 and 2.30 Å and 1 Fe at 2.24 Å", "O8": "1 Mo at 1.77 Å and 2 Mg at 2.01 and 2.70 Å", "O9": "2 Mo at 1.90 and 2.37 Å and 2 Fe at 1.99 and 2.23 Å"}, "shortest_distances_of_other_pairs_Å": {"Fe–Fe": 3.12, "Mg–Mo": 3.18, "Fe–Mo": 3.18, "Mg–Fe": 3.19, "Mg–Mg": 3.32, "Mo–Mo": 3.4}, "lowest_mixture_of_other_formulas": [{"formula": "MgMoO4", "space_group": "C2/m", "share_of_atoms": 0.486, "formation_energy_eV_per_atom": -2.399, "structure_is_from": "the Materials Project"}, {"formula": "Fe2O3", "space_group": "R-3c", "share_of_atoms": 0.27, "formation_energy_eV_per_atom": -1.703, "structure_is_from": "the Materials Project"}, {"formula": "MoO2", "space_group": "P4_2/mnm", "share_of_atoms": 0.243, "formation_energy_eV_per_atom": -2.052, "structure_is_from": "the Materials Project"}], "energy_above_that_mixture_meV_per_atom": 75}, "notes_on_the_results": {"notes": ["The crystal's relaxation moved far from the starting structure.", "Through its 6 O, Mg1 shares edges with 2 Mg, and corners with 2 Fe and 6 Mo. Through its 6 O, Mg2 shares edges with 1 Mg, 2 Fe and 2 Mo, and corners with 4 Mo. Through its 6 O, Fe1 shares edges with 1 Mg, 1 Fe and 2 Mo, and corners with 4 Mo. Through its 6 O, Fe2 shares edges with 1 Mg, 1 Fe and 3 Mo, and corners with 1 Mg and 3 Mo. Through its 6 O, Mo1 shares edges with 2 Mg, 2 Fe and 2 Mo, and corners with 1 Mg and 3 Fe. Through its 6 O, Mo2 shares edges with 3 Fe and 1 Mo, and corners with 3 Mg, 1 Fe and 1 Mo (Mo–O–Mo 130°). Through its 4 O, Mo3 shares corners with 3 Mg, 3 Fe and 1 Mo (Mo–O–Mo 130°).", "Started from a learned potential's guess instead, DFT ends with 36 of the 37 atoms over 0.15 Å from the places that are given, by up to 0.79 Å for O, in a cell that is strained by up to 8%, and with other spins. That is 369 meV higher for all 37 atoms together, or 10 meV per atom.", "No other structure of this formula was found to lie lower.", "Occupations of the d shells' natural orbitals, out of 1 for each spin, with U = 2.5 eV on Fe and 2.7 eV on Mo: Fe1, majority 1.00, 0.99 × 3, 0.98 and minority 0.96, 0.14, 0.07, 0.04 × 2; Fe2, majority 1.00, 0.99 × 3, 0.98 and minority 0.98, 0.13, 0.07, 0.04 × 2; Mo1, majority 0.97, 0.38, 0.37, 0.36, 0.33 and minority 0.36 × 2, 0.31 × 2, 0.23; Mo2, 0.41, 0.40 × 2, 0.38, 0.37 in both spins. Other sites are left out.", "The electrons with a U may settle in several states, and this is the lowest that a search found in this cell.", "A U works against bonds between atoms of Mo or W, and favours moments in their place. In our tests the U stretched the Mo–Mo pairs of four halides 0.6 to 0.7 Å beyond their measured lengths, which r²SCAN alone missed by 0.2 to 0.3. It stretched two other crystals' by 0.2, and left several as they were. In this crystal, atoms of Mo or W have moments, and their polyhedra share edges or faces. Not all such neighbours really bond. But if these do, their moments, their couplings and the gap may be false, and a form with shorter bonds may be more stable. An oxide may also seem much more stable than it is: of 36 with such moments, the U lowered the energy above the hull in 28, and by over 100 meV per atom in 11."]}, "run_times": {"relaxation_and_ground_state": ["The learned potential PET-OMat, first guess at the structure, which DFT may not use (37 atoms): 13 s on 4 vCPUs (AMD EPYC).", "r²SCAN+U single point, 104 runs: from 8 s (37 atoms, 24 k-points, light settings) to 5.1 min (74 atoms, 36 k-points, spin-polarised, light settings) on 16 vCPUs, summing to 76 min.", "r²SCAN+U search for the lowest filling of the orbitals, 3 runs (spin-polarised, light settings): from 32 s (37 atoms, 8 k-points) to 9.1 min (74 atoms, 4 k-points) on 16 vCPUs, summing to 11 min.", "r²SCAN+U search for the lowest filling of the orbitals (37 atoms, 6 k-points, spin-polarised, light settings): 41 min on 4 vCPUs (Intel Xeon).", "r²SCAN+U relaxation, 12 runs (spin-polarised): from 43 s (37 atoms, 24 k-points, 8 steps) to 3.3 min (74 atoms, 18 k-points, 11 steps) on 16 vCPUs (AMD EPYC), summing to 23 min.", "r²SCAN+U single point, 20 runs (spin-polarised, light settings): from 2.7 min (37 atoms, 3×3×3 k-mesh) to 12 min (37 atoms, 48 k-points) on 16 vCPUs, summing to 1.8 h.", "r²SCAN+U single point, 49 runs (spin-polarised): from 4.8 min (74 atoms, 18 k-points, light settings) to 40 min (74 atoms, 48 k-points) on 32 vCPUs, summing to 9.5 h.", "r²SCAN+U single point, with its SCF unconverged, 32 runs (spin-polarised): from 5.4 min to 21 min (both of those: 74 atoms, 18 k-points, light settings) on 16 vCPUs, summing to 5.3 h.", "r²SCAN+U single point, with its SCF unconverged (74 atoms, 48 k-points, spin-polarised): 6.0 min on 32 vCPUs (AMD EPYC).", "r²SCAN+U single point with band energies, 2 runs (74 atoms, 48 k-points, spin-polarised): 92 s (bands at 7 k-points) and 2.2 min (bands at 36 k-points) on 16 vCPUs.", "Together these used 452 vCPU-hours."]}}